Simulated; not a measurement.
{"formula": "Ag2Ta4O11", "space_group": "R-3c", "property": "Seebeck coefficient against doping and temperature", "of": {"carriers": "holes"}, "method": {"name": "Boltzmann equation at a constant relaxation time, on r²SCAN's bands with spin–orbit coupling", "program": "The DFT code and BoltzTraP2 26.3.1", "known_error": "In our only tests with gaps over 1 eV in r²SCAN, on three oxides and TiCoSb, whose gaps reach 2.2 eV, it fell short of all 14 measured coefficients, typically by a third. Our checks add no k-points between the lines that a note describes, so a value can occasionally be off by several times what they show, above all where many bands cross near an edge, as in a supercell."}, "notes": ["Each mass is that of one parabolic band with as many holes and the same conductivity or Seebeck coefficient.", "The values without an axis are for grains of all orientations side by side.", "While one sign of carrier conducts, the coefficient depends on how the relaxation time changes with energy, and not on its length. The second set of values has scattering in proportion to the density of states, which in doped crystals missed measurements by more, nearly always falling short, and sometimes had the wrong sign.", "Doping only moves the Fermi level in the static crystal's bands, which is crude at 10²¹ per cm³. Phonon drag and polarons are left out, and whether the crystal can be so doped or so heated isn't calculated.", "The remaining notes are on the crystal's structure and ground state.", "r²SCAN puts Cu's and Ag's filled d levels too high, so such a compound's gap is typically 0.8 to 1.5 eV too narrow, and can close."], "caution": "Some of these results are doubtful; see the notes after them.", "values": {"net_doping_per_cm3": [1e+18, 1e+19, 1e+20, 1e+21], "seebeck_coefficient_microvolt_per_K": {"300 K": [742, 544, 346, 158], "600 K": [821, 622, 424, 228], "900 K": [857, 659, 461, 263]}, "seebeck_coefficient_with_scattering_by_density_of_states_microvolt_per_K": {"300 K": [692, 494, 297, 108], "600 K": [784, 585, 387, 194], "900 K": [831, 633, 435, 238]}, "seebeck_coefficient_by_axis_microvolt_per_K": {"a": {"300 K": [732, 534, 337, 151], "600 K": [823, 625, 427, null], "900 K": [null, null, null, null]}, "c": {"300 K": [750, 552, 354, 162], "600 K": [819, 620, 422, 225], "900 K": [null, null, null, null]}}, "conductivity_over_relaxation_time_1e18_per_ohm_m_s": {"300 K": [0.005, 0.05, 0.49, 4.0], "600 K": [0.0026, 0.026, 0.26, 2.4], "900 K": [null, null, null, null]}, "conductivity_over_relaxation_time_by_axis_1e18_per_ohm_m_s": {"a": {"300 K": [0.0032, 0.032, 0.32, 2.5], "600 K": [0.0016, 0.016, 0.16, null], "900 K": [null, null, null, null]}, "c": {"300 K": [0.0086, 0.086, 0.84, 7.2], "600 K": [0.0046, 0.046, 0.45, 4.1], "900 K": [null, null, null, null]}}, "fermi_level_below_the_valence_band_top_eV": {"300 K": [-0.17, -0.11, -0.05, 0.01], "600 K": [-0.41, -0.29, -0.17, -0.04], "900 K": [-0.66, -0.48, -0.3, -0.12]}, "conductivity_mass_in_electron_masses": {"300 K": [5.6, 5.6, 5.7, 7.0], "600 K": [11, 11, 11, 12], "900 K": [null, null, null, null]}, "seebeck_mass_in_electron_masses": {"300 K": [6.9, 6.9, 6.8, 6.5], "600 K": [6.3, 6.3, 6.3, 6.1], "900 K": [5.6, 5.6, 5.6, null]}, "highest_power_factor_over_relaxation_time_1e10_W_per_m_K2_s": {"300 K": 10, "600 K": 12, "900 K": null}, "doping_at_that_power_factor_per_cm3": {"300 K": 7e+20, "600 K": 1e+21, "900 K": null}, "seebeck_coefficient_at_that_power_factor_microvolt_per_K": {"300 K": 187, "600 K": 228, "900 K": null}, "gap_of_these_bands_eV": 2.85}, "structure": {"cell": {"a": 6.213, "c": 36.957}, "sites": [["Ag", "12c", 0, 0, 0.1707], ["Ta", "6b", 0, 0, 0], ["Ta", "18e", 0.3635, 0, 0.25], ["O", "12c", 0, 0, 0.0932], ["O", "18e", 0.752, 0, 0.25], ["O", "36f", 0.0347, 0.2768, 0.531]], "relaxed_in": "r²SCAN", "starting_structure": "a calculated one from the Materials Project"}, "ground_state": {"method": "r²SCAN", "program": "dft", "energy_above_hull_meV_per_atom": 0, "magnetic_order": "none"}, "notes_on_the_results": {"notes": ["The holes are so heavy that they may hop rather than move in bands, which the calculation assumes.", "The bands have a gap of 2.85 eV, against a gap of 2.89 eV without spin–orbit coupling.", "The sums count the calculated bands' states within 1.2 eV of the band edges, with BoltzTraP2's limit on the Fermi function's argument (fd._FD_XMAX) set to 60. For the second set, our script finds the mean squared velocity at each energy in bins of 0.005 meV, on up to eight randomly shifted k-meshes.", "BoltzTraP2 interpolated the bands from 579 k-points that symmetry leaves distinct, and misses further points near the edges by about 1 meV. The crystal's lattice planes lie up to 12.3 Å apart, so each k-point near a band edge was put on a line of 16 across the zone, at right angles to those planes. As a check, the sums were repeated with lines of half as many, and with a Fourier series that is smoother from one line to the next, each time with other random shifts. That changes the given tables of Seebeck coefficients and conductivities by 5% or less, with a coefficient's size taken as at least 86 μV/K and at most 500. Any that it changes by over 5%, or doesn't give, is null, as is an axis's coefficient wherever its conductivity is. So is any mass or power factor that rests on one, or itself changes by over 10%, or whose best doping isn't settled.", "The highest power factor is sought among the dopings of 10¹⁷ to 10²¹ per cm³ that give the coefficient the carriers' own sign, and leave the Fermi level within 0.5 eV of the gap. At 600 K it is still rising at one of those limits."]}, "run_times": {"this_property": ["r²SCAN+SOC single point with band energies, 3 runs (34 atoms, 32 k-points): from 23 s (bands at 18 k-points) to 98 s (bands at 60 k-points) on 16 vCPUs (Intel Xeon), summing to 2.7 min.", "r²SCAN+SOC single point with band energies, 5 runs (34 atoms, 32 k-points): from 1.8 min (bands at 104 k-points) to 11 min (bands at 105 k-points) on 16 vCPUs (Intel Xeon), summing to 35 min.", "BoltzTraP2, band interpolation and Boltzmann transport, 3 runs (34 atoms, 30 bands): from 29 s (579 irreducible k-points) to 52 s (295 irreducible k-points) on 4 vCPUs (AMD EPYC), summing to 2.0 min.", "Together these used 10 vCPU-hours."]}}